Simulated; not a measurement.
{"property": "core-level binding energies and their shifts (XPS)", "surface": "bare Cu(111)", "species": "SiH3(NsBu2) ((di-sec-butylamino)silane), adsorbed whole. Its Si is bonded to 2 Cu of the surface; 2 of its H are each bonded to 1 Cu of the surface.", "structure_from": "r²SCAN+rVV10 in our DFT code relaxed it, after a search with a learned potential. It's the lowest structure found in which the adsorbate stays whole, and its reactions, which may lead lower, weren't searched for. In that functional it lies at -1.43 eV from the clean slab and the free adsorbate.", "series": ["Core levels after adsorption of the monoaminosilanes on bare Cu(111), changing the amino group", "Core levels after adsorption of SiH3(NsBu2) on the metals, nitrides and oxides that meet in selective deposition, changing the surface"], "slab": "The slab was cut from the bulk crystal, with 4 atomic layers. The lowest 2 are held at the bulk's places. Here its cell has 64 Cu, Si, 21 H, 8 C and N in all, on 0.88 nm², which makes 1.14 of the added species per nm².", "definition": "A binding energy is the energy that takes one electron out of that atom's core shell, with the other electrons relaxed and the nuclei held, as in the main line of an X-ray photoelectron spectrum (XPS). It counts from the Fermi level. For a shift from a gas, the clean face's work function is added. A shift is this line less the other, so that a positive one is a higher binding energy. Its initial-state part is the change in the depth of the shell's Kohn–Sham level without a hole, and its final-state part is the rest, which is negative where the hole is better screened. Satellites, multiplets and vibrations are left out.", "method": "Plane-wave PAW DFT in VASP 6.6.1, in r²SCAN, RPBE and PBEsol, all on that one structure, with a cutoff of 450 eV, real-space projectors, Gaussian smearing of 0.15 eV, a shifted 4×4 mesh, and the Coulomb kernel cut off across the vacuum. The PAW files are Cu, Si_GW, H, C and N_GW. Each energy is the difference of two self-consistent total energies, with and without the hole (ΔSCF). The hole is spherical and has no spin, and the rest of the core is frozen. The runs have no spin. The electron goes to the Fermi level. Our own classical correction, for a charge and its mirror image with the calculated dipole, takes out the repulsion of the hole's periodic images. Charges are Bader's, from critic2, and count the hole's own. They're only a rough guide to a shift, since a hole makes its atom's basin swell, and the border between two atoms of one element moves easily. So a species' gain of Bader electrons overstates what the hole draws from the slab, most of all where its atom is bonded to the surface. A bond here is a distance within about 0.4 Å of the sum of two covalent radii.", "scale": "The calculation gives only differences, so each functional is made to match one measured line of each element, which no shift depends on: Si 2p3/2 at 107.1 eV in SiH4 gas (our estimate from the 107.3 eV that Ozaki et al., 2016 give for Si 2p, which we take for the doublet's centre); N 1s at 405.52 eV in NH3 gas (as given by Jana and Herbert, 2023); C 1s at 290.84 eV in CH4 gas (as given by Wang and Chong, 2025); Cu 2p3/2 at 932.7 eV from the Fermi level in copper (as given by the X-Ray Data Booklet).", "known_errors": "Our lab check was on faces of metals, clean and with atoms or small molecules. r²SCAN missed 19 measured shifts of the substrate's own top atoms by 0.07 eV on average, or 20% of their mean size (RPBE by 0.06 eV and PBEsol by 0.06 eV), and by 0.1 at most, and had the right sign in 15 of the 15 of 0.2 eV or more. It missed 34 binding energies by 0.20 eV on average, or 0.05% (RPBE by 0.26 eV and PBEsol by 0.27 eV), and by 0.7 at most. In a change of those from one species or surface to another it missed by 0.29 eV, or 23% of the changes' mean size. That met our own marks. It had no case like this one, with such a species on this sort of substrate, so these values' errors may be larger. On the molecules by which we chose the PAW files, r²SCAN's shifts differed on average from those of all-electron PySCF, whose whole core relaxes, by 0.18 eV for Si (7%; 6 molecules; 0.11 eV in the final-state part alone), 0.04 eV for N (1%; 8 molecules; 0.02 eV in the final-state part alone), 0.05 eV for C (1%; 10 molecules; 0.03 eV in the final-state part alone) and 0.09 eV for Cu (16%; 3 molecules; 0.10 eV in the final-state part alone). In tests on Al, Cu or Ru, a line moved by 0.02 eV on average and 0.07 at most with the holes twice as far apart, at the same coverage (6 holes, in PBEsol); by 0.01 eV on average and 0.02 at most with a finer k-mesh (6 holes, in PBEsol); by 0.04 eV on average and 0.14 at most with a cutoff of 600 eV and exact projectors (6 holes, in r²SCAN). At the top of a tall species the holes' distance moved one by 0.11 eV. No thicker slab of a metal was tested. No shift of a surface species from a free molecule was checked against measurements, and such a one also has the error of the face's vacuum level. The lines are for this coverage, and include the field of the species in the other cells. In three PBEsol tests outside metals, a quarter of the coverage moved a line by 0.14 to 0.37 eV, or 14 to 27% of the species' change to the vacuum level. A line also depends on its structure: bonds 0.02 Å shorter moved one molecule's Hf 4f by 0.22 eV.", "substrate": {"about": "Its own lines are of a hole in a supercell of 64 atoms of the bulk crystal, at the slab's calculated lattice. The scales' crystals have lattices of their own, so even a pure metal's line can differ a little from the one that sets its scale.", "binding_energy_eV": {"Cu 2p3/2": {"r²SCAN": 932.8, "RPBE": 932.81, "PBEsol": 932.81}}, "clean_face's_work_function_eV": {"r²SCAN": 4.85, "RPBE": 4.61, "PBEsol": 4.92}, "work_function_with_the_species_in_r²SCAN_eV": 3.65}, "lines": [{"line": "Si 2p3/2", "atom": "Si1", "which_is": "Si in SiH3(NsBu2), bonded to 3 H and N, and to 2 Cu of the surface", "atoms_like_it_with_itself": 1, "bond_lengths_ang": {"H": [1.49, 1.66, 1.67], "N": [1.75], "surface Cu": [2.35, 2.37]}, "height_over_the_clean_face's_outermost_heavy_atom_ang": 2.0, "binding_energy_eV": {"r²SCAN": 100.49, "RPBE": 100.5, "PBEsol": 100.47}, "shifts": [{"from": "free SiH3(NsBu2)'s Si bonded to 3 H and N", "eV": {"r²SCAN": -0.99, "RPBE": -1.16, "PBEsol": -0.91}, "initial-state_part_in_r²SCAN_eV": 1.96, "final-state_part_in_r²SCAN_eV": -2.95}], "in_r²SCAN": {"bader_charge_without_and_with_the_hole_e": [2.35, 1.33], "species'_gain_of_bader_electrons_with_the_hole": 0.99, "correction_for_the_hole's_images_already_included_eV": -0.01}}, {"line": "N 1s", "atom": "N2", "which_is": "N in SiH3(NsBu2), bonded to 2 C and Si", "atoms_like_it_with_itself": 1, "bond_lengths_ang": {"C": [1.48, 1.49], "Si": [1.75]}, "height_over_the_clean_face's_outermost_heavy_atom_ang": 2.9, "binding_energy_eV": {"r²SCAN": 398.13, "RPBE": 398.15, "PBEsol": 398.24}, "shifts": [{"from": "free SiH3(NsBu2)'s N bonded to 2 C and Si", "eV": {"r²SCAN": -0.58, "RPBE": -0.75, "PBEsol": -0.57}, "initial-state_part_in_r²SCAN_eV": 1.64, "final-state_part_in_r²SCAN_eV": -2.22}], "in_r²SCAN": {"bader_charge_without_and_with_the_hole_e": [-1.5, -1.31], "species'_gain_of_bader_electrons_with_the_hole": 0.61, "correction_for_the_hole's_images_already_included_eV": -0.07}}, {"line": "C 1s", "atom": "C3", "which_is": "C in SiH3(NsBu2), bonded to H, N and 2 C", "atoms_like_it_with_itself": 2, "bond_lengths_ang": {"H": [1.1], "N": [1.48], "C": [1.53, 1.53]}, "height_over_the_clean_face's_outermost_heavy_atom_ang": 3.2, "doubt": "With a hole in every cell the work function is under 2 eV, so the species probably draws too many electrons. In one such test, putting the holes twice as far apart cut those by 30%, and the line by 0.11 eV.", "binding_energy_eV": {"r²SCAN": 285.68, "RPBE": 285.67, "PBEsol": 285.65}, "shifts": [{"from": "free SiH3(NsBu2)'s C bonded to H, N and 2 C", "eV": {"r²SCAN": -0.63, "RPBE": -0.8, "PBEsol": -0.66}, "initial-state_part_in_r²SCAN_eV": 1.18, "final-state_part_in_r²SCAN_eV": -1.81}], "in_r²SCAN": {"bader_charge_without_and_with_the_hole_e": [0.38, -0.71], "species'_gain_of_bader_electrons_with_the_hole": 0.53, "range_of_the_like_atoms'_initial-state_shifts_from_this_one_eV": [0.0, 0.07], "correction_for_the_hole's_images_already_included_eV": -0.1}}, {"line": "C 1s", "atom": "C4", "which_is": "C in SiH3(NsBu2), bonded to 2 H and 2 C", "atoms_like_it_with_itself": 2, "bond_lengths_ang": {"H": [1.1, 1.1], "C": [1.52, 1.53]}, "height_over_the_clean_face's_outermost_heavy_atom_ang": 3.3, "binding_energy_eV": {"r²SCAN": 284.64, "RPBE": 284.67, "PBEsol": 284.6}, "shifts": [{"from": "free SiH3(NsBu2)'s C bonded to 2 H and 2 C", "eV": {"r²SCAN": -0.8, "RPBE": -0.97, "PBEsol": -0.84}, "initial-state_part_in_r²SCAN_eV": 1.08, "final-state_part_in_r²SCAN_eV": -1.88}], "in_r²SCAN": {"bader_charge_without_and_with_the_hole_e": [0.02, -1.07], "species'_gain_of_bader_electrons_with_the_hole": 0.47, "correction_for_the_hole's_images_already_included_eV": -0.09}}, {"line": "C 1s", "atom": "C5", "which_is": "C in SiH3(NsBu2), bonded to 3 H and C", "atoms_like_it_with_itself": 4, "bond_lengths_ang": {"H": [1.09, 1.09, 1.09], "C": [1.52]}, "height_over_the_clean_face's_outermost_heavy_atom_ang": 3.8, "doubt": "With a hole in every cell the work function is under 2 eV, so the species probably draws too many electrons. In one such test, putting the holes twice as far apart cut those by 30%, and the line by 0.11 eV.", "binding_energy_eV": {"r²SCAN": 285.08, "RPBE": 285.12, "PBEsol": 284.99}, "shifts": [{"from": "free SiH3(NsBu2)'s C bonded to 3 H and C (the mean of 2 such atoms, at 290.37 eV in r²SCAN, which lie from 290.30 to 290.44)", "eV": {"r²SCAN": -0.44, "RPBE": -0.59, "PBEsol": -0.48}, "initial-state_part_in_r²SCAN_eV": 1.08, "final-state_part_in_r²SCAN_eV": -1.52}], "in_r²SCAN": {"bader_charge_without_and_with_the_hole_e": [0.03, -1.1], "species'_gain_of_bader_electrons_with_the_hole": 0.47, "range_of_the_like_atoms'_initial-state_shifts_from_this_one_eV": [-0.08, 0.11], "correction_for_the_hole's_images_already_included_eV": -0.16}}, {"line": "Cu 2p3/2", "atom": "Cu6", "which_is": "surface Cu bonded to H and 9 Cu, and to Si of the species", "atoms_like_it_with_itself": 2, "bond_lengths_ang": {"H": [1.62], "Cu": "2.51 to 2.58", "species Si": [2.37]}, "height_over_the_clean_face's_outermost_heavy_atom_ang": 0.1, "binding_energy_eV": {"r²SCAN": 933.32, "RPBE": 933.32, "PBEsol": 933.33}, "shifts": [{"from": "the substrate's own line", "eV": {"r²SCAN": 0.51, "RPBE": 0.51, "PBEsol": 0.52}, "initial-state_part_in_r²SCAN_eV": 0.71, "final-state_part_in_r²SCAN_eV": -0.2}], "in_r²SCAN": {"bader_charge_without_and_with_the_hole_e": [-0.01, 0.5], "range_of_the_like_atoms'_initial-state_shifts_from_this_one_eV": [0.0, 0.09], "correction_for_the_hole's_images_already_included_eV": 0.0}}], "agreement_of_the_functionals": {"shifts_whose_sign_they_agree_on": 6, "shifts_whose_sign_they_disagree_on": 0, "their_mean_span": "0.15 eV, or 23% of the shifts' mean size"}, "clean_face's_top_atoms'_binding_energies_in_r²SCAN_eV": ["Cu bonded to 9 Cu, 0.0 Å deep: 932.48", "Cu bonded to 12 Cu, 2.0 Å deep: 932.77"], "structure": {"about": "In Å, with z along the outward normal. The atoms with lines are numbered, and the rest of the species and the slab's nearest atoms follow.", "cell_ang": [[10.07, 0.0, 0.0], [-5.035, 8.721, 0.0], [0.0, 0.0, 22.0]], "atoms": ["Si1 0.00 0.00 0.00", "N2 1.37 -0.70 0.83", "C3 2.50 0.19 1.21", "C4 3.84 -0.55 1.22", "C5 1.40 -4.45 1.80", "Cu6 -0.76 -1.08 -1.97", "H -1.05 0.58 0.89", "H 0.70 1.46 -0.40", "H -0.83 -1.38 -0.37", "C 5.03 0.39 1.37", "C 2.22 0.94 2.51", "C 1.19 -1.87 1.72", "C -0.15 -1.87 2.47", "C 1.41 -3.18 0.96", "H 5.09 0.82 2.37", "H 4.98 1.21 0.65", "H 5.97 -0.15 1.19", "H 3.93 -1.09 0.26", "H 3.87 -1.31 2.01", "H 2.58 0.93 0.40", "H 3.01 1.67 2.71", "H 2.17 0.26 3.36", "H 1.28 1.48 2.44", "H 1.97 -1.81 2.48", "H -0.99 -2.05 1.80", "H -0.31 -0.91 2.97", "H -0.16 -2.65 3.22", "H 2.37 -3.10 0.43", "H 0.64 -3.26 0.17", "H 0.41 -4.65 2.20", "H 2.10 -4.38 2.63", "H 1.69 -5.31 1.18", "Cu 0.52 1.15 -1.98", "Cu 0.52 -3.27 -2.07", "Cu -5.77 -1.07 -2.05", "Cu -2.01 -3.25 -2.04", "Cu -1.97 -0.35 -4.05", "Cu -3.29 -1.07 -2.05", "Cu -7.00 1.13 -2.07", "Cu -0.73 -2.51 -4.06", "Cu 0.52 -0.34 -4.02", "Cu -2.03 1.13 -2.05", "Cu 1.80 -1.07 -2.00", "Cu -7.02 -3.25 -2.05", "Cu -3.25 -5.40 -2.04", "Cu -4.52 1.12 -2.05", "Cu -5.79 -5.39 -2.05", "Cu -3.26 3.29 -2.06", "Cu -5.78 3.30 -2.05", "Cu -4.52 -3.24 -2.03", "Cu -3.24 -2.52 -4.07", "Cu -0.72 1.83 -4.06"]}, "run_times": ["the ground state of a slab in VASP, in PBEsol and then RPBE and then r²SCAN (95 atoms): 2,173 s on 16 vCPUs (Intel Xeon).", "a core hole of a slab in VASP, in PBEsol and then RPBE and then r²SCAN, 6 runs (95 atoms): 2,320 to 3,263 s each on 16 vCPUs (AMD EPYC, Intel Xeon)."]}